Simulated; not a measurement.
{"formula": "Na2SmYTe4", "space_group": "P2/m", "property": "effective masses", "method": {"name": "r²SCAN+rVV10 without spin–orbit coupling or phonons, as the bare bands' conductivity masses, averaged over each edge's carriers at 300 K", "program": "Our DFT code and BoltzTraP2 26.3.1", "known_error": "We have no test with 4f electrons in the core, and in our tests against HSE06 with spin–orbit coupling, r²SCAN's mean masses were 8% off for the electrons of 12 semiconductors and 13% off for the holes of nine, which were mostly too light."}, "notes": ["A carrier's mass is the harmonic mean over directions.", "The distance to the next band is the least at one k-point, among the states within 0.1 eV of the edge.", "Spin–orbit coupling on its heavy atoms can change the masses markedly.", "Real 4f levels, which are left out, can lie within the gap, and then take the place of a band edge.", "Coordinates of k are in the reciprocal axes of the conventional cell.", "The remaining notes are on the crystal's structure and ground state.", "Sm is calculated as trivalent, with its 4f electrons held in the core, so their moment and levels are left out. Its PAW file is pslibrary's, regenerated with an added f projector that was set by agreement with VASP.", "Sm's empty 4f level may really lie below the conduction band, and narrow the gap.", "The gap in r²SCAN+rVV10 is typically 20 to 30% too narrow, by our tests.", "With spin–orbit coupling a gap in r²SCAN+rVV10 is usually too narrow, so it needn't be nearer the real one than the gap without.", "The ground state's values with spin–orbit coupling are our DFT code's without it, plus the changes that VASP finds in r²SCAN, since our DFT code can't add it with our PAW files that hold 4f electrons in the core."], "caution": "The crystal's structure or ground state is in some doubt; see the notes after the results.", "values": {"electron_mass_mₑ": 0.47, "electron_masses_by_direction_mₑ": {"along b": 0.41, "along a": 0.43, "normal to the ab plane": 0.63}, "electron_density_of_states_mass_mₑ": 1.1, "effective_density_of_conduction_states_at_300_K_per_cm3": 2.9e+19, "conduction_bottom_at": "zone-boundary point k = (0.5, 0.5, −0.5)", "distance_to_the_next_conduction_band_eV": 0.01, "hole_mass_mₑ": 0.55, "hole_masses_by_direction_mₑ": {"along a": 0.39, "along b": 0.4, "normal to the ab plane": 2.2}, "hole_density_of_states_mass_mₑ": 1.0, "effective_density_of_valence_states_at_300_K_per_cm3": 2.5e+19, "valence_top_at": "Γ", "distance_to_the_next_valence_band_eV": 0.0}, "structure": {"cell": {"a": 7.672, "b": 4.432, "c": 7.859, "beta": 109}, "sites": [["Na", "1a", 0, 0, 0], ["Na", "1e", 0.5, 0.5, 0], ["Sm", "1f", 0, 0.5, 0.5], ["Y", "1g", 0.5, 0, 0.5], ["Te", "2m", 0.25, 0, 0.7391], ["Te", "2n", 0.258, 0.5, 0.2631]], "relaxed_in": "r²SCAN+rVV10", "starting_structure": "a calculated one from the Alexandria database"}, "ground_state": {"method": "r²SCAN+rVV10", "program": "our DFT code", "energy_above_hull_meV_per_atom": 1, "magnetic_order_without_4f_moments": "none"}, "notes_on_the_results": {"notes": ["The conduction band comes within 0.02 eV of its bottom at Γ too.", "The remaining notes are on the crystal's structure and ground state.", "The ground state's band edges weren't searched for again with spin–orbit coupling, so its gap with that may be too wide."]}, "run_times": {"this_property": ["Our DFT code, r²SCAN+rVV10 single point with band energies, 5 runs (8 atoms, 36 k-points): from 9 s (bands at 72 k-points) to 30 s (bands at 320 k-points) on 16 vCPUs (Intel Xeon), summing to 92 s.", "Our DFT code, r²SCAN+rVV10 single point with band energies (8 atoms, 36 k-points, bands at 47 k-points): 16 s on 4 vCPUs (Intel Xeon).", "BoltzTraP2, band interpolation and Boltzmann transport (8 atoms, 5 bands, 629 irreducible k-points): 22 s on 4 vCPUs (AMD EPYC).", "Together these used 27 vCPU-minutes."]}}